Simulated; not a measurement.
{"formula": "BaV6S8", "space_group": "R-3", "property": "orbital make-up of the electronic states", "method": {"name": "r²SCAN, with Löwdin's projections of the states", "program": "our DFT code", "known_error": "In our tests on 61 crystals, our DFT code and VASP agreed within 0.05 eV on a centre and 1 point on a share nine times in ten, but another choice of orbitals often changes a share by 10 to 60% of itself, and typically moves a centre by 0.1 eV, or by 0.3 for an early metal's d and 0.7 for a metal's p."}, "notes": ["Our DFT code projects the states on free atoms' orbitals, made orthogonal by Löwdin's method, and our own script averages over energy, so counts and shares are approximate.", "A shell's centre is the mean energy of the middle 80% of its filled states, over all its element's atoms, and its marks are the means around their 10% and 90% points. Its count includes its share of the bonds, so a formally empty shell has one too.", "Energies are from the Fermi level, and states are counted down to −17 eV. A shell may have gaps between its marks, so its centre is a mean and needn't be a level. Weight in a distant band can pull a mark far out, and the centre too.", "Densities of states are of both spins, and are converged to about 5%, except beside narrow peaks and in dips. Those at the Fermi level are averaged over about 0.1 eV, so beside a steep edge they take in its tail.", "The rest of the states lies in shells that aren't named, such as most elements' outer s, or in no orbital, as between the atoms. Most metals' empty p shells aren't projected on, so their neighbours' counts and shares take in part of that weight.", "The empty d shell of Ba is projected on for the shares, and not for the counts.", "The d shell of Ba is wide enough to take in part of the neighbours' states, so its weight at the Fermi level can be too high.", "These states are calculated without spin–orbit coupling, which would split Ba 5p.", "The remaining notes are on the crystal's structure and ground state.", "Without a U, r²SCAN can turn an insulating sulfide or selenide with moments into a metal, as r²SCAN did GaV₄S₈ in our tests, though most such metals had no gap in HSE06 either.", "r²SCAN can give a metal moments that are too large, or that the real one lacks, and can choose the wrong order.", "r²SCAN's large moments on V made several metals' volumes over 5% too large in our tests."], "values": {"filled_shells": {"Ba 5p": {"electrons_per_atom": 6.0, "centre_eV": -13.29, "lower_mark_eV": -14.3, "upper_mark_eV": -12.3}, "V 3d": {"electrons_per_atom": 3.8, "centre_eV": -2.08, "lower_mark_eV": -5.6, "upper_mark_eV": -0.3}, "S 3p": {"electrons_per_atom": 4.8, "centre_eV": -3.91, "lower_mark_eV": -5.6, "upper_mark_eV": -1.9}}, "states_at_the_fermi_level_per_eV_per_atom": 0.55, "mean_states_per_eV_per_atom_in_ranges_from_the_fermi_level": {"−1.5 to 0 eV": 0.62, "−0.3 to 0 eV": 0.62, "0 to 0.3 eV": 0.41, "0 to 1.5 eV": 0.54}, "shares_at_the_fermi_level_percent": {"V 3d": 81, "S 3p": 15, "Ba 5d": 1, "the rest": 3}, "states_at_the_fermi_level_per_eV_per_atom_of_its_element": {"Ba 5d": 0.097, "V 3d": 1.12, "S 3p": 0.16}}, "structure": {"cell": {"a": 9.323, "c": 11.518}, "sites": [["Ba", "3a", 0, 0, 0], ["V", "18f", 0.013, 0.1861, 0.3967], ["S", "6c", 0, 0, 0.2581], ["S", "18f", 0.0229, 0.3088, 0.5862]], "relaxed_in": "r²SCAN", "starting_structure": "a calculated one from the Alexandria database"}, "ground_state": {"method": "r²SCAN", "program": "our DFT code", "energy_above_hull_meV_per_atom": 115, "magnetic_order": "antiferromagnetic"}, "notes_on_the_results": {"notes": ["Within 1.5 eV of the Fermi level the density of states, per eV and atom and averaged over about 0.1 eV, is highest (1.31) at −0.70 eV. It stays above half of that from −1.13 to −0.58 eV. Unaveraged, it is under 0.002, as in a gap or a very light band, from about −1.52 to −1.17 eV."]}, "run_times": {"this_property": ["Our DFT code, r²SCAN single point with density of states, 2 runs (15 atoms, 6×6×6 k-mesh, 10×10×10 k-mesh for the density of states, spin-polarised): 2.3 to 2.8 min each on 16 vCPUs (AMD EPYC).", "Of these, the runs added for the analysis of the shells (methods run: r²SCAN) used 45 vCPU-minutes.", "Of these, the runs added for the analysis of the Fermi level (methods run: r²SCAN) used 37 vCPU-minutes.", "A calculation may also rest on runs that weren't added for it."]}}